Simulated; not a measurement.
{"formula": "BaCuSn2", "space_group": "Cmcm", "property": "Bader charges", "method": {"name": "r²SCAN, with Bader's analysis of the density", "program": "our DFT code", "known_error": "In our tests on over 100 crystals, our DFT code's and VASP's mean charges of an element differed by 0.01 e in the median, and by about 0.3 e at most, in perchlorates, where our DFT code's match a calculation with all the electrons."}, "notes": ["A Bader charge is not an oxidation state: in a salt it's usually smaller, and in an alloy it also counts how the atoms share the space.", "Our own script averages the atoms' charges, and gives any maximum of the density on a bond between two like atoms of a non-metal or metalloid to those atoms.", "Electrons between the atoms, as in an electride, count as an atom's unless the density has a maximum there.", "The values leave out spin–orbit coupling.", "The remaining notes are on the crystal's structure and ground state.", "A crystal with this formula and space group has been made, but this one began from another, predicted structure, and needn't have the same arrangement of atoms."], "values": {"mean_charges_e": {"Ba": 1.19, "Cu": -0.4, "Sn": -0.39}, "mean_basin_volumes_Å3": {"Ba": 29.1, "Cu": 17.9, "Sn": 30.9}}, "structure": {"cell": {"a": 4.351, "b": 13.267, "c": 7.541}, "sites": [["Ba", "4c", 0, 0.056, 0.25], ["Cu", "4c", 0, 0.7839, 0.25], ["Sn", "8f", 0, 0.3349, 0.0529]], "relaxed_in": "r²SCAN", "starting_structure": "a calculated one from the Alexandria database"}, "ground_state": {"method": "r²SCAN", "program": "our DFT code", "energy_above_hull_meV_per_atom": 87, "magnetic_order": "none"}, "notes_on_the_results": {"notes": ["The remaining notes are on the crystal's structure and ground state.", "Another structure of this formula, one from the Materials Project in space group Cmcm too but with its atoms arranged differently, lies 62 meV per atom below the crystal."]}, "run_times": {"this_property": ["Our DFT code, r²SCAN single point with Bader charges (8 atoms, 432 k-points): 57 s on 4 vCPUs (Intel Xeon)."]}}